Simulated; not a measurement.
{"formula": "Na2HfTeO6", "space_group": "R-3", "property": "orbital make-up of the electronic states", "method": {"name": "r²SCAN, with Löwdin's projections of the states", "program": "our DFT code", "known_error": "In our tests on 61 crystals, our DFT code and VASP agreed within 0.05 eV on a centre and 1 point on a share nine times in ten, but another choice of orbitals often changes a share by 10 to 60% of itself, and typically moves a centre by 0.1 eV, or by 0.3 for an early metal's d and 0.7 for a metal's p."}, "notes": ["Our DFT code projects the states on free atoms' orbitals, made orthogonal by Löwdin's method, and our own script averages over energy, so counts and shares are approximate.", "A shell's centre is the mean energy of the middle 80% of its filled states, over all its element's atoms, and its marks are the means around their 10% and 90% points. Its count includes its share of the bonds, so a formally empty shell has one too.", "What a shell has below the lowest energy that is counted, as in the 2s bands of N, O and F, is left out, so its count can be short.", "Energies are from the valence-band top, and states are counted down to −12 eV, or −17 for Te 5s. A shell may have gaps between its marks, so its centre is a mean and needn't be a level. Weight in a distant band can pull a mark far out, and the centre too.", "The shares of the highest filled and the lowest empty state are means over any states that are degenerate with them. Those within 0.3 eV can differ, since a flatter band nearby can outweigh that state.", "The rest of the states lies in shells that aren't named, such as most elements' outer s, or in no orbital, as between the atoms. Most metals' empty p shells aren't projected on, so their neighbours' counts and shares take in part of that weight.", "These states are calculated without spin–orbit coupling, which would split Hf 5d and Te 5p.", "The remaining notes are on the crystal's structure and ground state.", "The gap in r²SCAN is typically 20 to 30% too narrow, by our tests."], "structure": {"cell": {"a": 5.504, "c": 13.571}, "sites": [["Na", "6c", 0, 0, 0.252], ["Hf", "3a", 0, 0, 0], ["Te", "3b", 0, 0, 0.5], ["O", "18f", 0.0146, 0.436, 0.2475]], "relaxed_in": "r²SCAN", "starting_structure": "a calculated one, made by putting other elements into a structure from the Materials Project or the Crystallography Open Database and relaxing it with the learned potential PET-OMat"}, "values": {"filled_shells": {"Hf 5d": {"electrons_per_atom": 1.8, "centre_eV": -3.23, "lower_mark_eV": -6.2, "upper_mark_eV": -1.4}, "Te 5s": {"electrons_per_atom": 0.6, "centre_eV": -9.22, "lower_mark_eV": -9.9, "upper_mark_eV": -8.8}, "Te 5p": {"electrons_per_atom": 1.2, "centre_eV": -5.4, "lower_mark_eV": -5.9, "upper_mark_eV": -4.1}, "O 2p": {"electrons_per_atom": 5.1, "centre_eV": -2.11, "lower_mark_eV": -5.4, "upper_mark_eV": -0.4}}, "shares_within_0.3_eV_of_the_valence_band_top_percent": {"O 2p": 98, "the rest": 1}, "shares_within_0.3_eV_of_the_conduction_band_bottom_percent": {"Te 5s": 30, "O 2p": 29, "Hf 5d": 25, "the rest": 16}, "shares_of_the_highest_filled_state_percent": {"O 2p": 99, "the rest": 1}, "shares_of_the_lowest_empty_state_percent": {"Te 5s": 30, "O 2p": 27, "Hf 5d": 27, "the rest": 17}}, "ground_state": {"method": "r²SCAN", "program": "our DFT code", "energy_above_hull_meV_per_atom": 0, "magnetic_order": "none"}, "run_times": {"this_property": ["Our DFT code, r²SCAN single point with density of states (10 atoms, 6×6×6 k-mesh, 13×13×13 k-mesh for the density of states): 19 s on 16 vCPUs (Intel Xeon)."]}}